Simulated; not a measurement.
{"formula": "Sc3Sb", "space_group": "Pmmn", "property": "Bader charges", "method": {"name": "r²SCAN, with Bader's analysis of the density", "program": "our DFT code", "known_error": "In our tests on over 100 crystals, our DFT code's and VASP's mean charges of an element differed by 0.01 e in the median, and by about 0.3 e at most, in perchlorates, where our DFT code's match a calculation with all the electrons."}, "notes": ["Sites are numbered by element in the order of the structure's list, and are given only where an element's atoms differ by 0.05 e or more.", "A Bader charge is not an oxidation state: in a salt it's usually smaller, and in an alloy it also counts how the atoms share the space.", "Our own script averages the atoms' charges, and gives any maximum of the density on a bond between two like atoms of a non-metal or metalloid to those atoms.", "Electrons between the atoms, as in an electride, count as an atom's unless the density has a maximum there.", "The values leave out spin–orbit coupling."], "caution": "The crystal's structure or ground state is in some doubt; see the notes after the results.", "values": {"mean_charges_e": {"Sc": 0.73, "Sb": -2.18}, "charges_of_unlike_sites_e": {"Sc1": 0.4, "Sc2": 0.89}, "mean_basin_volumes_Å3": {"Sc": 17.2, "Sb": 38.2}}, "structure": {"origin_choice": 2, "cell": {"a": 5.119, "b": 6.068, "c": 5.785}, "sites": [["Sc", "2a", 0.25, 0.25, 0.1344], ["Sc", "4e", 0.25, 0.0051, 0.6414], ["Sb", "2b", 0.25, 0.75, 0.1584]], "relaxed_in": "r²SCAN", "starting_structure": "a calculated one from the Alexandria database"}, "ground_state": {"method": "r²SCAN", "program": "our DFT code", "energy_above_hull_meV_per_atom": 107, "magnetic_order": "antiferromagnetic"}, "notes_on_the_results": {"notes": ["The remaining notes are on the crystal's structure and ground state.", "Another structure of this formula, one built by analogy with a form of Y₃Sb, in space group P4_2/n, lies 63 meV per atom below the crystal.", "DFT often gives a metal weak moments that the real one lacks, so this one's may not be real."]}, "run_times": {"this_property": ["Our DFT code, r²SCAN single point with Bader charges (16 atoms, 240 k-points, spin-polarised): 4.0 min on 16 vCPUs (Intel Xeon)."]}}